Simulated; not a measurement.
{"formula": "InGa2N3", "space_group": "Cmc2_1", "property": "refractive index and optical absorption", "method": {"name": "r²SCAN by independent particles, moved to HSE06's gap, without excitons, local fields, phonons or spin–orbit coupling", "program": "dft", "known_error": "In our tests on 54 crystals with direct gaps over 1.2 eV, it missed the refractive index measured below the gap by 3% on average, while Abbe numbers were about a quarter too high, and absorption near the edge was often only half the measured."}, "notes": ["The onsets share the error of HSE06's gap. In our tests on 150 semiconductors to which it gave 1 to 4 eV, HSE06 missed the measured gap by 0.3 eV on average, and was up to about 1 eV too narrow in ionic ones.", "The remaining notes are on the crystal's structure and ground state.", "The gap in r²SCAN is typically 20 to 30% too narrow, by our tests."], "structure": {"cell": {"a": 9.919, "b": 5.72, "c": 5.335}, "sites": [["In", "4a", 0, 0.1751, 0], ["Ga", "8b", 0.1705, 0.3366, 0.4968], ["N", "4a", 0, 0.1926, 0.5935], ["N", "8b", 0.1804, 0.3467, 0.1304]], "relaxed_in": "r²SCAN", "starting_structure": "a calculated one from the Materials Project"}, "values": {"refractive_index_at_long_wavelengths": 2.35, "electronic_permittivity": 5.51, "refractive_index_at_589_nm": 2.56, "refractive_index_at_589_nm_by_polarisation": {"along a": 2.56, "along b": 2.56, "along c": 2.57}, "birefringence_at_long_wavelengths": 0.019, "birefringence_at_589_nm": 0.009, "abbe_number": null, "onset_of_direct_absorption_at_1_per_μm_eV": 2.18, "onset_above_band_gap_eV": 0.02, "onset_of_direct_absorption_at_10_per_μm_eV": 3.23, "direct_absorption_at_589_nm_per_μm": 0, "efficiency_of_an_ideal_solar_cell_0.5_μm_thick_by_direct_absorption_percent": 18.5}, "measured": ["Measured on InGa2N3 (alloy, P63mc): electronic permittivity 5.48 (film, NIR-UV spectroscopic ellipsometry)."], "ground_state": {"method": "r²SCAN", "program": "dft", "energy_above_hull_meV_per_atom": 12, "magnetic_order": "none"}, "notes_on_the_results": {"notes": ["Every transition is moved up by 0.77 eV, which makes the least direct gap 2.16 eV, as in HSE06. That is also its band gap.", "The transition across r²SCAN's least direct gap, at Γ, is allowed: its Kane energy 2|p|²/m is 6.31 eV, as a mean over polarisations (9.4 along a, 9.5 along b and 0.00 along c). That is summed over the 2 transitions within about 0.03 eV of the lowest. Another strong transition lies only 0.04 eV higher, and isn't counted.", "The polarisations' onsets lie close together: their spread, from where one reaches 1 per μm to where all do, is 0.04 eV.", "Up to 9 eV, the mean ε₂, smoothed, has a peak of 6.0 at 7.5 eV.", "The mean index rises by 0.0907 from 656 to 486 nm, for an Abbe number of 17.3, which doesn't count, since the crystal absorbs at or near those wavelengths.", "Sunlight (AM1.5G) offers 11.3 mA/cm² above the band gap of 2.16 eV, of which a film 500 nm thick on a mirror, with no reflection at its front, absorbs 10.8. With only the radiative loss of a perfect absorber with that gap, a film's efficiency would be 18.5%."]}, "run_times": {"this_property": ["HSE06 single point (12 atoms, 90 k-points): 14 s on 16 vCPUs (AMD EPYC).", "r²SCAN single point with independent-particle optics, 2 runs (12 atoms, 120 k-points): 18 s (1 k-point for the optics, 16 empty bands) and 4.8 min (35 empty bands) on 4 vCPUs (AMD EPYC).", "Together these used 24 vCPU-minutes."]}}